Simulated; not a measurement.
{"material": "amorphous Ge₃₇In₁₈Se₄₅", "family": "selector and phase-change alloys", "design": {"base": "Se", "second": "Ge", "second_percent": 37, "third": "In", "third_percent": 18, "fourth": null, "fourth_percent": 0}, "nominal_atomic_percent": {"Ge": 37.0, "In": 18.0, "Se": 45.0}, "method": "One cell of this glass, which learned potentials quenched from the melt and DFT then relaxed. One cell's values scatter about the glass's. The melts were cooled under a load, which was chosen to bring six trial glasses near their measured densities. So fast a quench leaves more disorder than a real glass has, and the composition may really crystallise or unmix. The cells were relaxed in r²SCAN+rVV10 at one k-point, without spin, first by VASP and then more tightly by our DFT code, which moved this cell's atoms by up to 1.27 Å. The density, the neighbours, the spectrum and HSE06's levels are our DFT code's, of the cells as it left them. The moduli, the formation energy and any dielectric constant are VASP's, of the cells as VASP had left them. A cell counts as relaxed if no force is over 0.15 eV/Å. A learned potential proposes how the ions follow a strain or a field, and directions in which it slides are pinned. That can leave one cell's modulus a fifth too high. The moduli are Voigt's averages, an upper bound. Neighbours are counted within 0.4 Å of the sum of their covalent radii but not across four-membered rings, and their means are over the atoms. The mean bond length averages each kind of bond's median. The formation energy is from the elements' crystals and molecules, whose runs had their own cutoff and k-meshes, with no correction. The electrons' responses are plain r²SCAN's. The spectrum is our DFT code's, of independent electrons on a 2×2×2 mesh, with the empty bands raised by HSE06's shift. Tauc's line is fitted where α is 100,000 to 400,000 per cm. The index is at 1550 nm, from that spectrum alone. The index leaves out the defects' absorption, below the Tauc gap or under 0.25 eV in r²SCAN. A nearly gapless cell's index can be a fifth from the others'. In plain r²SCAN this cell's gap is 0.61 eV at Γ, but 0.27 eV on the spectrum's mesh, so a gap at Γ overstates its band gap.", "check_against_measurements": {"summary": "Against measurements on chalcogenide films and glasses, this method's mean error, and its root-mean-square error in a change, were: density 3% low and 4% (32 cases, and 1 with no value); Young's modulus 14% low and 20% (32 cases); index 7% high and 11% (18 cases); dielectric constant κ 4% high and 24% (8 cases, and 2 with no value); Tauc gap 22% low and 29% (27 cases). Over amorphous materials of all sorts, they were 1% high and 2% for 50 bond lengths, and 1% high and 13% for 53 coordination numbers. Between like materials the Tauc gap did no better than predicting no change. There were too few cases to judge dielectric constant κ. No formation energy or thermal conductivity was compared. The check didn't have our DFT code's relaxation, spectra and levels, so the errors with those are untested.", "properties": {"density": {"bar": "met", "least_change_taken_as_resolved": "10%"}, "Young's modulus": {"bar": "missed, with an error in a change of 20%, against a bar of 13% and 44% for predicting no change", "least_change_taken_as_resolved": "22%"}, "refractive index": {"bar": "missed, with an error in a change of 11%, against a bar of 3.5% and 22% for predicting no change", "least_change_taken_as_resolved": "13%"}, "mean bond length": {"bar": "missed, with an error in a change of 2.7% among films, against a bar of 2% and 22% for predicting no change", "least_change_taken_as_resolved": "4%"}, "mean coordination number": {"bar": "missed, with an error in a change of 13% (15% among films), against a bar of 10% and 69% for predicting no change", "least_change_taken_as_resolved": "17%"}}, "failed": {"Tauc gap, between like materials": "an error in a change of 29%, against a bar of 9% and 24% for predicting no change"}}, "atoms_in_the_cell": {"Ge": 37, "In": 18, "Se": 45}, "density_g_per_cm3": 5.293, "youngs_modulus_gpa": null, "mean_coordination": 3.32, "mean_bond_length_angstrom": 2.569, "formation_energy_ev_per_atom": -0.242, "static_dielectric_constant": null, "refractive_index": 3.871, "tauc_gap_ev": 0.632, "bulk_modulus_gpa": null, "shear_modulus_gpa": null, "electronic_dielectric_constant": null, "hse06_gap_between_levels_at_gamma_ev": 0.873, "failures": [], "structure_from_the_learned_potential": {"cubic_cell_side_angstrom": 13.84, "positions_angstrom": {"Ge": [[3.216, 3.695, 5.76], [2.83, 8.342, 5.554], [3.496, 13.798, 8.44], [0.892, 2.96, 3.689], [5.484, 11.339, 0.396], [9.783, 12.375, 6.652], [6.42, 2.293, 10.724], [13.242, 12.846, 7.625], [3.536, 9.222, 7.728], [12.19, 9.079, 0.326], [3.747, 6.072, 4.898], [5.644, 10.6, 7.768], [0.246, 5.833, 2.873], [12.306, 2.725, 0.475], [13.199, 4.446, 10.947], [11.036, 0.857, 13.157], [0.93, 9.459, 0.547], [3.089, 4.864, 0.608], [2.226, 2.676, 1.481], [10.467, 10.842, 1.388], [10.569, 4.903, 5.151], [1.678, 0.721, 4.624], [8.832, 6.579, 1.391], [9.209, 0.137, 3.265], [4.282, 2.103, 9.486], [3.954, 0.82, 1.647], [2.927, 12.152, 10.148], [2.842, 8.588, 1.992], [12.244, 5.022, 13.219], [12.442, 12.636, 10.138], [1.45, 0.316, 7.052], [10.781, 7.032, 13.552], [12.881, 10.508, 6.544], [2.739, 6.22, 2.683], [4.057, 0.43, 4.035], [0.384, 8.516, 5.549], [6.656, 4.226, 12.415]], "In": [[2.931, 6.174, 11.871], [0.284, 9.042, 10.549], [7.291, 4.696, 2.829], [8.998, 13.237, 12.221], [4.65, 10.802, 11.736], [0.752, 2.005, 10.822], [6.495, 1.082, 1.039], [9.301, 4.826, 10.335], [6.088, 8.873, 3.568], [6.157, 7.401, 9.887], [0.812, 12.077, 1.051], [11.908, 13.633, 3.471], [12.165, 6.799, 8.086], [13.008, 3.424, 6.0], [10.873, 8.199, 4.029], [7.168, 3.926, 7.419], [6.169, 12.751, 4.725], [10.016, 10.04, 11.086]], "Se": [[9.016, 3.963, 12.766], [8.695, 8.779, 2.559], [6.736, 9.975, 9.865], [6.113, 6.571, 12.314], [7.549, 12.503, 2.287], [4.98, 2.666, 4.349], [8.453, 3.65, 5.189], [11.967, 9.403, 8.557], [3.749, 7.255, 8.992], [6.526, 0.343, 12.199], [8.316, 0.302, 5.533], [0.429, 6.467, 10.049], [5.081, 8.888, 0.998], [7.98, 6.203, 8.513], [1.723, 10.561, 8.641], [0.916, 2.38, 8.126], [0.426, 5.894, 0.363], [10.749, 5.707, 2.743], [4.589, 3.982, 7.955], [2.282, 9.129, 12.35], [11.655, 0.278, 6.315], [12.475, 10.371, 12.09], [9.596, 12.311, 9.843], [10.094, 7.073, 6.244], [1.061, 13.129, 11.234], [5.607, 3.876, 0.685], [8.749, 2.105, 1.908], [12.377, 2.441, 2.909], [7.015, 10.358, 5.753], [0.53, 12.581, 3.731], [11.931, 1.181, 10.882], [0.193, 6.247, 6.359], [0.607, 1.726, 13.773], [3.16, 2.929, 11.368], [3.285, 12.75, 0.332], [11.099, 10.848, 4.88], [3.5, 10.002, 3.951], [8.313, 2.349, 9.267], [10.147, 7.405, 11.226], [6.104, 6.546, 4.786], [11.536, 4.358, 9.066], [13.459, 8.444, 3.261], [12.064, 12.878, 0.665], [8.77, 10.801, 13.315], [5.66, 13.018, 7.742]]}}, "structure_relaxed_by_dft": {"cubic_cell_side_angstrom": 13.762, "positions_angstrom": {"Ge": [[2.913, 3.956, 5.876], [2.665, 8.527, 5.725], [3.568, 13.563, 8.399], [0.976, 2.978, 3.714], [5.54, 11.309, 0.362], [9.68, 12.464, 6.551], [6.444, 2.151, 10.483], [13.164, 12.724, 7.657], [3.672, 9.348, 7.797], [12.204, 8.962, 0.31], [3.626, 6.331, 5.106], [6.094, 10.197, 7.694], [0.289, 5.871, 3.087], [12.304, 2.65, 0.518], [13.257, 4.427, 10.909], [10.89, 0.867, 13.166], [0.975, 9.642, 0.567], [2.969, 4.927, 0.626], [2.331, 2.689, 1.592], [10.222, 10.487, 1.39], [10.209, 4.718, 5.082], [1.657, 0.685, 4.633], [8.941, 6.283, 1.337], [9.281, 0.185, 3.071], [4.262, 1.986, 9.378], [4.112, 0.897, 1.706], [2.915, 12.021, 10.213], [2.78, 8.642, 2.058], [12.305, 4.937, 13.203], [12.305, 12.526, 10.157], [1.496, 0.153, 7.033], [10.798, 6.91, 13.415], [12.663, 10.488, 6.543], [2.828, 6.281, 2.784], [4.046, 0.589, 4.107], [0.253, 8.574, 5.612], [6.722, 4.037, 12.199]], "In": [[3.045, 5.705, 11.59], [0.419, 8.928, 10.602], [6.32, 5.644, 2.598], [8.92, 12.956, 12.323], [4.503, 10.551, 11.783], [0.772, 1.904, 10.793], [6.682, 1.158, 0.937], [9.26, 4.494, 10.047], [5.841, 9.155, 3.746], [6.038, 7.232, 9.813], [0.816, 12.364, 0.744], [11.891, 13.465, 3.444], [11.92, 6.743, 8.053], [12.789, 3.294, 6.149], [10.806, 8.043, 3.979], [7.009, 3.88, 7.123], [6.084, 13.019, 5.114], [9.972, 9.806, 10.881]], "Se": [[9.091, 3.757, 12.47], [8.743, 8.556, 2.428], [6.581, 9.752, 10.194], [6.053, 6.322, 12.206], [7.679, 12.581, 1.915], [4.579, 2.982, 4.291], [7.884, 3.98, 4.696], [11.736, 9.339, 8.489], [3.67, 7.192, 8.815], [6.504, 0.276, 12.028], [8.42, 0.575, 5.332], [0.336, 6.455, 9.833], [5.119, 8.949, 1.187], [7.898, 6.027, 8.456], [1.63, 10.476, 8.757], [1.067, 2.243, 8.14], [0.505, 5.918, 0.499], [10.854, 5.541, 2.776], [4.528, 3.953, 7.981], [2.361, 8.838, 12.403], [11.672, 0.358, 6.311], [12.418, 10.241, 11.99], [9.561, 12.198, 9.867], [9.9, 7.006, 6.166], [1.062, 12.979, 11.337], [5.72, 3.638, 0.5], [8.992, 2.185, 1.806], [12.404, 2.411, 2.951], [7.356, 10.795, 4.935], [0.588, 12.496, 3.594], [11.832, 1.151, 10.821], [0.048, 6.272, 6.282], [0.726, 1.713, 13.752], [3.272, 2.588, 11.426], [3.424, 12.769, 0.4], [10.95, 10.861, 4.863], [3.273, 10.126, 4.0], [8.232, 2.166, 8.859], [10.107, 7.196, 11.07], [5.905, 7.106, 5.344], [11.59, 4.204, 8.991], [13.353, 8.529, 3.295], [11.933, 12.753, 0.599], [8.688, 10.429, 13.143], [5.773, 12.732, 7.838]]}}, "structure_as_vasp_had_left_it": {"cubic_cell_side_angstrom": 13.797, "positions_angstrom": {"Ge": [[3.074, 3.818, 5.809], [2.83, 8.484, 5.632], [3.549, 13.735, 8.395], [0.928, 3.037, 3.675], [5.401, 11.31, 0.474], [9.679, 12.294, 6.585], [6.395, 2.19, 10.651], [13.242, 12.827, 7.612], [3.835, 9.393, 7.701], [12.19, 8.961, 0.237], [3.653, 6.204, 4.975], [6.214, 10.48, 7.874], [0.253, 5.86, 2.927], [12.248, 2.739, 0.489], [13.164, 4.487, 10.944], [10.957, 0.857, 13.154], [0.943, 9.421, 0.525], [3.227, 4.833, 0.54], [2.235, 2.728, 1.488], [10.426, 10.669, 1.381], [10.585, 4.999, 5.194], [1.677, 0.784, 4.641], [8.799, 6.414, 1.327], [9.198, 0.093, 3.147], [4.252, 2.068, 9.456], [3.92, 0.864, 1.633], [2.933, 12.138, 10.142], [2.816, 8.496, 1.97], [12.211, 5.052, 13.225], [12.426, 12.566, 10.118], [1.484, 0.344, 7.058], [10.677, 7.025, 13.376], [12.864, 10.547, 6.49], [2.786, 6.147, 2.684], [4.041, 0.516, 4.028], [0.386, 8.562, 5.559], [6.621, 4.073, 12.364]], "In": [[2.942, 5.962, 11.63], [0.305, 9.111, 10.456], [7.168, 4.809, 3.054], [8.942, 13.111, 12.221], [4.526, 10.735, 11.799], [0.727, 2.021, 10.845], [6.485, 1.077, 1.006], [9.242, 4.713, 10.25], [6.07, 8.873, 3.458], [6.043, 7.262, 9.856], [0.796, 12.026, 1.106], [11.866, 13.564, 3.487], [11.996, 6.851, 8.163], [12.832, 3.231, 6.157], [10.827, 8.172, 3.967], [7.138, 3.815, 7.379], [6.091, 12.791, 4.774], [9.813, 9.924, 10.979]], "Se": [[9.001, 3.832, 12.658], [8.718, 8.693, 2.409], [6.648, 9.72, 10.469], [6.055, 6.369, 12.264], [7.445, 12.516, 2.164], [4.825, 2.847, 4.308], [8.551, 3.62, 5.219], [11.916, 9.504, 8.479], [3.719, 7.26, 8.76], [6.449, 0.258, 12.122], [8.325, 0.321, 5.421], [0.337, 6.51, 9.935], [5.069, 8.813, 0.955], [7.924, 6.11, 8.466], [1.785, 10.556, 8.615], [1.018, 2.431, 8.162], [0.469, 5.869, 0.393], [10.775, 5.682, 2.712], [4.591, 3.982, 7.988], [2.3, 9.046, 12.274], [11.585, 0.32, 6.364], [12.36, 10.348, 12.003], [9.513, 12.251, 9.808], [9.958, 7.194, 6.233], [1.043, 13.078, 11.235], [5.666, 3.781, 0.731], [8.783, 2.103, 1.882], [12.36, 2.472, 2.939], [7.066, 10.431, 5.263], [0.55, 12.554, 3.789], [11.846, 1.144, 10.83], [0.08, 6.329, 6.347], [0.605, 1.754, 13.739], [3.224, 2.779, 11.443], [3.228, 12.76, 0.337], [11.057, 10.882, 4.838], [3.421, 10.001, 3.837], [8.29, 2.204, 9.187], [10.264, 7.325, 10.924], [6.018, 6.699, 4.965], [11.515, 4.272, 9.044], [13.435, 8.539, 3.255], [12.017, 12.83, 0.67], [8.722, 10.67, 13.296], [5.7, 12.968, 7.707]]}}, "notes_on_the_results": {"why_null": "Values of youngs_modulus_gpa, bulk_modulus_gpa, shear_modulus_gpa, electronic_dielectric_constant and static_dielectric_constant that aren't known to be sound are left out."}, "run_times": ["melt and quench on a learned NEP in LAMMPS, and an anneal on PET-MAD-S 1.6, 6 runs (100 atoms): 1,089 to 1,172 s each on 4 vCPUs (AMD EPYC).", "r²SCAN+rVV10 relaxation in our DFT code, 6 runs (100 atoms): 146 to 362 s each on 8 vCPUs (AMD EPYC).", "r²SCAN optical spectrum and HSE06 levels in our DFT code, 6 runs (100 atoms): 98 to 172 s each on 16 vCPUs (AMD EPYC, Intel Xeon)."]}